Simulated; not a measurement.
{"material": "amorphous SiO₂/largely crystalline HfO₂ with an oxide layer of V", "family": "dipole layers between amorphous silica and largely crystalline hafnia", "design": {"dopant": "V", "codopant": null, "share": 50}, "added_cations_1e14_per_cm2": {"V": 7.26}, "method": "Learned potentials made this structure. NEP89 quenched the two films, and PET-MAD relaxed them, and then, with every mass set to 25 u, melted the middle of the stack at 5000 K, held it at 3200 K for 4.5 ps, cooled it to 1400 K in 9 ps and then to 100 K, and relaxed it. r²SCAN at 500 eV (PAW, Γ point, dipole correction) then relaxed it for up to 12 steps, towards 0.12 eV/Å. Atoms tagged 0 stayed where the potentials put them, and those tagged 2 moved as one body. The undoped stacks' and crystalline oxides' values were calculated beforehand in the DFT code, with the same PAW files. A threshold shift is the vacuum step of a blank, which is the same stack with a layer of HfO₂, less this stack's.", "check_against_measurements": "This method missed its check: for six elements, differences between mean shifts were 0.32 V off, where 0.25 was allowed and predicting no change gives 0.44. That supports a large change's direction, and not its size. The other quantities are unchecked. No measured shift was compared for V.", "limits": "There is no silicon channel, gate metal or fixed charge, and the layer was put at the interface by hand. The potentials have no explicit long-range electrostatics. PET-MAD's energies favour large dipoles more than r²SCAN's do, so it probably exaggerates differences between layers. The slab's free faces can set its gap. The melt's height is fixed by an assumed volume for each oxide, which the added thickness mostly repeats.", "note": "This is one small glass. Its step scatters from glass to glass by 0.6 to 1.2 V, depending on the layer, so only the mean of many is a prediction. A state's shares are as the DFT code divides it among the atoms, and another division would give other shares.", "zero_of_the_shifts": "The blank only adds HfO₂ to HfO₂, which should shift nothing, yet its vacuum step lies 0.26 ± 0.05 V from that of the stack with no layer, for an unknown cause. So the zero of these shifts is unsure by about that much, and those from the blank were mostly more negative than the measured ones.", "threshold_shift_of_all_cells_V": {"mean": -0.254, "standard_error": 0.067, "cells": 125, "mean_from_the_stack_with_no_layer": 0.003}, "r2SCAN": {"vacuum_step_hafnia_less_silica_eV": -2.396, "slab_gap_eV": 0.636, "highest_filled_state_shares": {"Si": 0.05, "O": 0.95, "Hf": 0.0, "V": 0.0}, "lowest_empty_state_shares": {"Si": 0.01, "O": 0.22, "Hf": 0.0, "V": 0.77}, "threshold_shift_V": 1.129, "largest_force_left_eV_per_angstrom": 0.092, "dopants": {"V": {"effective_coordination_number": 3.87, "oxygen_bond_angstrom": 1.735, "share_of_its_oxygens_on_Si": 0.19, "share_of_its_oxygens_on_Hf": 0.61}}, "Si_O_Si_bridges": 45, "oxygens_on_one_Si": 7, "O_O_bonds": 0}, "structure_from_the_learned_potentials": {"cell_angstrom": [10.5, 10.5, 30.0], "elements": "Si O Si O O O O O O Si O O Si O O O Si O O O Si O O O Si O O O O O Si O Si Si Si Si Si Si O O O O O Si Si O O O Si O O Si O Si Si O O Si O Si O O O O Si O O O O O Si O O O O Hf O O O O Hf O O Hf O Hf Hf O O O O O Hf O Hf O Hf O Hf Hf Hf O Hf O Hf O Hf O Hf O O Hf O O Hf O Hf O O O O O O Hf Hf Hf Hf O O O O Hf O O O O O O O O O Hf O O O O O O V O V O O V V O V O O V O O V O V O O O O O O O", "tags": "1101011001111011100000001111101011110001110010010010100110011011100100011222211212221212111121121112121222112221121122111211122112222222111122121111111111111111111111111111", "positions_angstrom": [[6.388, 3.798, 14.574], [6.618, 1.004, 12.763], [9.562, 9.841, 6.562], [8.343, 8.994, 12.78], [8.583, 8.67, 5.954], [4.503, 0.346, 14.702], [1.555, 1.29, 12.813], [3.155, 3.699, 8.118], [9.185, 4.072, 5.858], [0.489, 6.862, 10.497], [2.082, 10.4, 10.316], [0.153, 9.977, 12.087], [8.222, 7.866, 9.603], [2.905, 9.26, 7.85], [3.654, 8.347, 10.363], [5.327, 3.368, 9.74], [2.464, 9.013, 9.444], [1.441, 1.63, 7.553], [7.373, 2.01, 6.037], [2.531, 6.176, 7.568], [7.741, 3.559, 6.489], [5.068, 5.57, 7.847], [2.299, 7.861, 5.627], [6.284, 1.317, 8.309], [1.704, 10.364, 11.918], [1.311, 2.828, 9.85], [7.055, 7.714, 10.823], [5.472, 4.941, 11.774], [5.901, 9.056, 13.181], [8.574, 0.166, 7.579], [5.381, 5.952, 13.033], [7.752, 3.458, 8.144], [3.115, 7.838, 11.855], [6.705, 2.658, 9.186], [4.442, 4.313, 10.747], [7.568, 2.196, 12.206], [7.122, 0.737, 7.052], [2.515, 6.272, 5.95], [0.587, 4.054, 7.573], [2.705, 9.279, 12.597], [3.086, 3.728, 11.449], [3.738, 5.542, 9.946], [2.121, 0.061, 5.649], [1.067, 1.28, 5.984], [7.047, 8.099, 12.409], [4.037, 5.784, 5.473], [10.129, 0.573, 5.65], [1.177, 8.026, 9.515], [3.575, 5.255, 8.402], [0.416, 9.106, 7.074], [7.138, 3.424, 13.153], [7.108, 8.424, 6.653], [7.586, 4.213, 15.529], [5.492, 5.781, 6.287], [1.964, 9.177, 6.524], [9.424, 6.787, 9.497], [4.214, 7.032, 12.763], [1.657, 3.068, 8.289], [7.347, 8.009, 8.213], [1.524, 3.997, 10.964], [8.94, 9.251, 10.181], [6.373, 9.893, 6.494], [1.86, 6.898, 11.66], [0.862, 5.261, 10.231], [9.536, 8.933, 11.673], [0.985, 2.749, 5.275], [1.237, 5.369, 5.402], [7.482, 2.357, 10.6], [6.233, 7.219, 6.021], [6.572, 4.59, 5.961], [0.334, 4.105, 5.972], [6.803, 6.711, 13.196], [5.203, 6.218, 18.953], [2.391, 8.143, 22.904], [0.628, 3.21, 24.72], [4.14, 7.029, 23.191], [5.886, 5.623, 22.705], [9.516, 1.393, 19.17], [4.283, 1.398, 20.822], [7.644, 0.403, 24.656], [5.958, 10.415, 20.557], [4.136, 3.214, 24.718], [0.634, 0.4, 24.662], [4.134, 1.778, 23.193], [9.04, 9.266, 18.946], [0.64, 7.026, 23.198], [0.55, 2.783, 19.414], [7.632, 3.212, 24.715], [7.66, 4.239, 20.744], [7.481, 7.271, 18.152], [0.693, 6.769, 21.058], [4.258, 8.343, 17.685], [9.382, 4.362, 24.292], [0.357, 7.793, 17.33], [5.777, 5.196, 20.594], [2.378, 0.366, 22.708], [9.385, 0.07, 20.666], [8.144, 2.177, 17.182], [7.71, 2.6, 19.301], [2.382, 4.361, 24.293], [2.372, 0.147, 20.484], [5.884, 2.894, 22.898], [9.239, 3.716, 16.452], [4.132, 5.653, 24.659], [0.63, 1.776, 23.191], [4.146, 8.461, 24.719], [9.366, 5.332, 20.57], [2.318, 4.188, 18.794], [5.885, 4.363, 24.287], [7.64, 8.462, 24.717], [5.89, 8.146, 22.896], [0.736, 8.049, 19.313], [9.288, 3.98, 18.826], [9.383, 5.622, 22.712], [2.409, 5.561, 20.612], [6.907, 0.588, 18.845], [9.393, 9.614, 24.288], [9.393, 8.144, 22.904], [0.614, 4.267, 20.757], [0.645, 1.518, 21.083], [7.736, 9.419, 21.053], [0.645, 8.459, 24.725], [8.581, 8.609, 16.372], [3.994, 2.842, 19.3], [8.322, 0.087, 17.245], [7.635, 1.778, 23.187], [5.893, 9.611, 24.288], [7.607, 6.742, 20.941], [1.939, 9.521, 15.844], [5.887, 0.369, 22.705], [7.631, 5.655, 24.665], [7.64, 7.029, 23.192], [4.136, 0.403, 24.661], [2.381, 2.89, 22.907], [9.388, 0.369, 22.701], [2.376, 5.618, 22.709], [3.958, 9.414, 20.284], [10.269, 0.297, 16.717], [1.72, 9.795, 18.541], [9.557, 6.798, 19.182], [0.634, 5.651, 24.67], [2.391, 9.612, 24.293], [3.982, 4.161, 20.799], [9.382, 2.896, 22.899], [7.124, 0.02, 15.435], [6.038, 8.551, 19.643], [5.889, 3.467, 19.185], [0.565, 2.978, 17.3], [2.226, 3.537, 16.959], [5.286, 4.973, 14.325], [4.307, 1.603, 16.09], [0.638, 9.472, 20.784], [9.163, 1.846, 12.485], [6.072, 0.004, 14.108], [0.166, 2.346, 13.182], [9.394, 5.762, 16.481], [1.475, 0.066, 16.905], [2.296, 1.668, 19.115], [10.041, 7.414, 11.752], [7.717, 8.008, 19.638], [4.004, 3.176, 17.199], [4.782, 0.781, 17.364], [9.24, 7.292, 17.209], [2.094, 4.634, 15.85], [4.318, 7.741, 19.131], [0.623, 3.758, 12.336], [10.256, 2.84, 14.74], [7.623, 1.511, 21.067], [2.44, 1.609, 16.206], [5.59, 2.53, 15.212], [2.503, 7.086, 19.233], [4.148, 6.664, 21.152]]}, "structure_after_r2SCAN": {"cell_angstrom": [10.5, 10.5, 30.0], "elements": "Si O Si O O O O O O Si O O Si O O O Si O O O Si O O O Si O O O O O Si O Si Si Si Si Si Si O O O O O Si Si O O O Si O O Si O Si Si O O Si O Si O O O O Si O O O O O Si O O O O Hf O O O O Hf O O Hf O Hf Hf O O O O O Hf O Hf O Hf O Hf Hf Hf O Hf O Hf O Hf O Hf O O Hf O O Hf O Hf O O O O O O Hf Hf Hf Hf O O O O Hf O O O O O O O O O Hf O O O O O O V O V O O V V O V O O V O O V O V O O O O O O O", "tags": "1101011001111011100000001111101011110001110010010010100110011011100100011222211212221212111121121112121222112221121122111211122112222222111122121111111111111111111111111111", "positions_angstrom": [[6.621, 3.712, 14.504], [6.755, 0.967, 12.606], [9.562, 9.841, 6.562], [8.386, 8.878, 12.741], [8.583, 8.67, 5.954], [4.72, 0.156, 14.557], [1.708, 1.205, 12.688], [3.155, 3.699, 8.118], [9.185, 4.072, 5.858], [0.527, 6.803, 10.434], [2.144, 10.318, 10.293], [0.235, 9.865, 12.107], [8.288, 7.805, 9.541], [2.905, 9.26, 7.85], [3.705, 8.25, 10.332], [5.325, 3.327, 9.705], [2.52, 8.946, 9.423], [1.441, 1.63, 7.553], [7.373, 2.01, 6.037], [2.531, 6.176, 7.568], [7.741, 3.559, 6.489], [5.068, 5.57, 7.847], [2.299, 7.861, 5.627], [6.284, 1.317, 8.309], [1.789, 10.234, 11.879], [1.346, 2.784, 9.849], [7.153, 7.536, 10.756], [5.538, 4.826, 11.767], [5.933, 8.975, 12.887], [8.574, 0.166, 7.579], [5.442, 5.832, 13.026], [7.752, 3.458, 8.144], [3.176, 7.716, 11.821], [6.709, 2.66, 9.149], [4.48, 4.269, 10.724], [7.714, 2.174, 12.088], [7.122, 0.737, 7.052], [2.515, 6.272, 5.95], [0.587, 4.054, 7.573], [2.785, 9.16, 12.564], [3.128, 3.696, 11.441], [3.779, 5.515, 9.952], [2.121, 0.061, 5.649], [1.067, 1.28, 5.984], [7.125, 7.952, 12.311], [4.037, 5.784, 5.473], [10.129, 0.573, 5.65], [1.227, 7.974, 9.491], [3.575, 5.255, 8.402], [0.416, 9.106, 7.074], [7.423, 3.392, 13.103], [7.108, 8.424, 6.653], [7.708, 4.138, 15.577], [5.492, 5.781, 6.287], [1.964, 9.177, 6.524], [9.502, 6.752, 9.413], [4.255, 6.889, 12.751], [1.657, 3.068, 8.289], [7.347, 8.009, 8.213], [1.587, 3.975, 10.924], [8.981, 9.184, 10.178], [6.373, 9.893, 6.494], [1.905, 6.801, 11.622], [0.902, 5.208, 10.166], [9.6, 8.846, 11.654], [0.985, 2.749, 5.275], [1.237, 5.369, 5.402], [7.54, 2.398, 10.524], [6.233, 7.219, 6.021], [6.572, 4.59, 5.961], [0.334, 4.105, 5.972], [6.851, 6.624, 13.18], [5.704, 5.868, 18.452], [2.851, 7.76, 22.401], [1.088, 2.826, 24.216], [4.6, 6.646, 22.688], [6.346, 5.239, 22.202], [9.946, 1.148, 18.728], [4.712, 1.059, 20.326], [8.104, 0.019, 24.153], [6.374, 10.038, 20.059], [4.596, 2.83, 24.214], [1.094, 0.017, 24.159], [4.594, 1.395, 22.689], [9.601, 8.992, 18.444], [1.1, 6.643, 22.694], [0.982, 2.493, 18.96], [8.092, 2.829, 24.212], [8.1, 3.864, 20.317], [7.886, 7.32, 17.56], [1.124, 6.423, 20.527], [4.802, 8.029, 17.209], [9.842, 3.979, 23.789], [0.848, 7.464, 16.857], [6.219, 4.843, 20.102], [2.838, -0.017, 22.204], [9.888, -0.238, 20.161], [8.529, 1.873, 16.765], [8.11, 2.262, 18.863], [2.842, 3.978, 23.789], [2.838, -0.168, 19.976], [6.344, 2.51, 22.394], [9.496, 3.568, 16.167], [4.592, 5.27, 24.155], [1.09, 1.392, 22.687], [4.606, 8.078, 24.216], [9.766, 5.024, 20.082], [2.707, 3.932, 18.356], [6.345, 3.98, 23.783], [8.1, 8.079, 24.214], [6.35, 7.763, 22.392], [1.195, 7.741, 18.822], [9.634, 3.737, 18.355], [9.843, 5.239, 22.208], [2.859, 5.232, 20.1], [7.36, 0.187, 18.366], [9.853, 9.231, 23.785], [9.853, 7.76, 22.401], [1.006, 3.944, 20.302], [1.1, 1.172, 20.592], [8.241, 9.058, 20.501], [1.105, 8.076, 24.221], [9.173, 8.451, 15.775], [4.421, 2.525, 18.765], [8.724, -0.187, 16.772], [8.095, 1.395, 22.683], [6.353, 9.228, 23.784], [8.067, 6.382, 20.431], [2.31, 9.345, 15.379], [6.347, -0.014, 22.202], [8.091, 5.271, 24.161], [8.1, 6.646, 22.688], [4.596, 0.019, 24.158], [2.841, 2.507, 22.404], [9.848, -0.014, 22.198], [2.836, 5.234, 22.206], [4.403, 9.087, 19.768], [10.704, 0.122, 16.306], [2.158, 9.508, 18.074], [9.895, 6.554, 18.702], [1.094, 5.268, 24.166], [2.851, 9.228, 23.79], [4.423, 3.82, 20.301], [9.842, 2.513, 22.396], [7.36, -0.248, 15.146], [6.481, 8.128, 19.33], [6.32, 3.147, 18.7], [0.918, 2.821, 16.88], [2.543, 3.377, 16.483], [5.436, 4.81, 14.298], [4.656, 1.453, 15.85], [1.117, 9.135, 20.322], [9.292, 1.72, 12.258], [6.264, -0.144, 13.862], [0.284, 2.205, 12.971], [9.778, 5.602, 15.949], [1.888, -0.136, 16.479], [2.69, 1.393, 18.631], [10.088, 7.324, 11.708], [8.261, 7.725, 19.148], [4.349, 3.12, 16.704], [5.037, 0.785, 17.292], [9.69, 7.124, 16.67], [2.364, 4.459, 15.367], [4.823, 7.397, 18.647], [0.677, 3.706, 12.282], [10.368, 2.606, 14.538], [8.058, 1.128, 20.582], [2.805, 1.473, 15.815], [5.966, 2.288, 14.982], [2.978, 6.79, 18.749], [4.605, 6.31, 20.644]]}, "run_times": ["melt and quench of 2 cells with the learned potential PET-MAD, 64 runs (172 atoms): 2,081 to 5,936 s each on 4 vCPUs (AMD EPYC, Intel Xeon).", "r²SCAN relaxation, 128 runs (172 atoms): 104 to 733 s each on 16 vCPUs (AMD EPYC, Intel Xeon).", "HSE06 single point, 4 runs (172 atoms): 557 to 805 s each on 16 vCPUs (AMD EPYC)."]}